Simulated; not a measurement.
{"material": "amorphous SiO₂/largely crystalline HfO₂ with an oxide layer of 50% C and 50% Gd", "family": "dipole layers between amorphous silica and largely crystalline hafnia", "design": {"dopant": "Gd", "codopant": "C", "share": 50}, "added_cations_1e14_per_cm2": {"C": 3.63, "Gd": 3.63}, "method": "Learned potentials made this structure. NEP89 quenched the two films, and PET-MAD relaxed them, and then, with every mass set to 25 u, melted the middle of the stack at 5000 K, held it at 3200 K for 4.5 ps, cooled it to 1400 K in 9 ps and then to 100 K, and relaxed it. r²SCAN in VASP at 420 eV (PAW, Γ point, dipole correction) then relaxed it for up to 12 steps, towards 0.12 eV/Å. Atoms tagged 0 stayed where the potentials put them, and those tagged 2 moved as one body. A threshold shift is the vacuum step of a blank, which is the same stack with a layer of HfO₂, less this stack's. The learned potential is poor for open 4f shells, so it melted Y in place of Gd, and only the DFT relaxation tells the two apart. There Gd is trivalent, with its 4f electrons held in the core, so their levels are left out of the gap. In trials with C alone, no chain of bonds joined the silica to the hafnia in 12 of 16 cells. The shift of such a cell is that of two separate faces with the oxide between them, and not of a bonded gate stack. About half of the carbon was free CO₂. Our DFT code has no PAW file of Eu, Gd or Yb with 4f in the core, so VASP calculated these cells. The undoped ones are our DFT code's.", "check_against_measurements": "This method missed its check: for six elements, differences between mean shifts were 0.32 V off, where 0.25 was allowed and predicting no change gives 0.44. That supports a large change's direction, and not its size. The other quantities are unchecked. No measured shift was compared for C. Measured with Gd alone, in other stacks: about −0.35 V from a cap of unknown dose, though +0.11 V without the gate's silicon overlayer (Caraveo-Frescas et al., Applied Physics Letters, 2012).", "limits": "There is no silicon channel, gate metal or fixed charge, and the layer was put at the interface by hand. The potentials have no explicit long-range electrostatics. PET-MAD's energies favour large dipoles more than r²SCAN's do, so it probably exaggerates differences between layers. The slab's free faces can set its gap. The melt's height is fixed by an assumed volume for each oxide, which the added thickness mostly repeats.", "note": "This is one small glass. Its step scatters from glass to glass by 0.6 to 1.2 V, depending on the layer, so only the mean of many is a prediction. A state's shares are of its weight inside VASP's PAW spheres, and another division would give other shares.", "zero_of_the_shifts": "The blank only adds HfO₂ to HfO₂, which should shift nothing, yet its vacuum step lies 0.26 ± 0.05 V from that of the stack with no layer, for an unknown cause. So the zero of these shifts is unsure by about that much, and those from the blank were mostly more negative than the measured ones.", "threshold_shift_of_all_cells_V": {"mean": -0.53, "standard_error": 0.09, "cells": 125, "mean_from_the_stack_with_no_layer": -0.276}, "r2SCAN": {"vacuum_step_hafnia_less_silica_eV": -1.357, "slab_gap_eV": 3.424, "highest_filled_state_shares": {"Si": 0.0, "O": 0.92, "Hf": 0.08, "C": 0.0, "Gd": 0.0}, "lowest_empty_state_shares": {"Si": 0.0, "O": 0.16, "Hf": 0.84, "C": 0.0, "Gd": 0.0}, "threshold_shift_V": 0.196, "largest_force_left_eV_per_angstrom": 1.385, "dopants": {"C": {"effective_coordination_number": 2.9, "oxygen_bond_angstrom": 1.289, "share_of_its_oxygens_on_Si": 0.08, "share_of_its_oxygens_on_Hf": 0.42}, "Gd": {"effective_coordination_number": 5.69, "oxygen_bond_angstrom": 2.324, "share_of_its_oxygens_on_Si": 0.2, "share_of_its_oxygens_on_Hf": 0.5}}, "Si_O_Si_bridges": 46, "oxygens_on_one_Si": 4, "O_O_bonds": 0}, "structure_from_the_learned_potentials": {"cell_angstrom": [10.5, 10.5, 30.0], "elements": "Si Si O O Si O Si O Si Si O O O O O O Si O O Si O O Si O O O O O Si O O O O Si O O Si Si O O Si O Si Si O O Si Si O O O O O O Si O O O O O O O Si O O Si O Si Si O O Si O O O O O O Hf O Hf O O O Hf O O O O O O O Hf O O Hf O O O Hf O Hf Hf Hf Hf O Hf O Hf Hf O Hf O O O O O Hf O O Hf Hf O O Hf Hf O O O O O O O O O Hf Hf O O O Hf O Hf Hf C C C Gd O O C Gd O O O O O O O Gd Gd O O O O O", "tags": "0101000011100001110111100100111111100110000111000101011000111001111011102221111221112111112212221111212212212112212121122121211112111222112111121111111111111111111111", "positions_angstrom": [[4.026, 0.804, 6.181], [7.706, 3.817, 11.856], [7.85, 9.579, 5.335], [6.887, 7.154, 10.043], [6.425, 9.243, 6.093], [7.815, 1.216, 8.549], [9.622, 6.257, 6.01], [5.628, 2.714, 8.828], [3.15, 6.064, 9.786], [2.224, 1.878, 11.34], [1.085, 4.842, 12.426], [0.784, 2.546, 5.49], [5.471, 4.987, 5.541], [0.204, 5.222, 5.31], [9.85, 6.064, 7.629], [4.37, 6.821, 8.933], [6.878, 2.045, 9.585], [1.708, 9.79, 9.414], [6.724, 6.075, 7.602], [5.954, 6.351, 9.018], [10.364, 4.645, 9.892], [3.381, 4.423, 10.002], [0.147, 4.053, 11.411], [9.876, 7.841, 5.663], [8.093, 5.905, 5.501], [1.454, 8.273, 11.701], [2.8, 4.302, 5.429], [1.184, 4.244, 7.503], [7.228, 6.991, 11.628], [6.235, 1.062, 10.72], [1.706, 6.259, 9.061], [2.548, 1.73, 9.666], [6.937, 2.585, 12.723], [4.679, 3.974, 9.115], [5.816, 4.927, 9.745], [3.598, 0.368, 7.714], [8.024, 10.09, 8.458], [2.752, 7.631, 12.379], [7.213, 5.393, 12.039], [4.524, 2.376, 6.025], [1.084, 0.961, 5.793], [5.212, 10.276, 5.709], [9.383, 9.387, 5.905], [8.722, 9.43, 11.39], [9.254, 3.857, 12.241], [3.062, 2.498, 12.599], [1.238, 4.073, 5.891], [2.177, 0.593, 8.503], [4.113, 4.438, 7.682], [3.75, 8.842, 12.798], [6.049, 7.687, 5.694], [3.36, 6.644, 11.284], [2.629, 0.649, 5.313], [7.97, 10.497, 12.374], [6.702, 1.008, 12.27], [6.734, 9.429, 7.695], [9.28, 9.691, 7.51], [1.032, 0.646, 7.381], [7.697, 3.213, 10.338], [0.745, 2.548, 11.263], [8.073, 9.51, 9.923], [10.432, 10.447, 5.212], [4.257, 4.004, 6.124], [6.121, 7.934, 12.363], [8.602, 7.867, 11.847], [1.253, 9.701, 10.975], [2.091, 0.309, 11.782], [0.467, 5.274, 8.523], [5.298, 8.979, 13.245], [10.197, 9.99, 11.198], [5.434, 8.667, 14.79], [6.55, 6.152, 6.008], [5.595, 9.811, 23.976], [8.061, 8.392, 22.634], [3.045, 9.935, 24.09], [2.532, 6.757, 13.745], [1.912, 1.513, 18.348], [0.369, 1.231, 22.081], [2.724, 6.545, 18.608], [0.068, 9.962, 24.132], [9.897, 1.388, 23.78], [6.738, 10.116, 20.433], [0.292, 8.236, 22.03], [9.888, 2.708, 17.564], [9.664, 4.725, 23.647], [6.717, 6.894, 16.517], [3.148, 2.878, 15.961], [6.637, 4.788, 18.35], [1.015, 7.726, 15.077], [0.316, 4.853, 21.983], [3.156, 6.592, 24.017], [8.085, 4.54, 22.463], [5.638, 1.437, 20.01], [0.66, 3.051, 23.926], [8.53, 6.418, 24.107], [6.816, 9.996, 22.407], [8.894, 6.731, 16.635], [4.606, 0.089, 16.591], [5.458, 4.998, 21.991], [5.843, 8.991, 16.662], [5.624, 1.336, 22.171], [5.12, 8.408, 19.903], [4.3, 8.274, 23.528], [1.99, 3.047, 22.401], [8.158, 9.986, 18.835], [2.812, 8.301, 22.114], [1.701, 9.998, 22.483], [9.073, 5.147, 19.074], [4.352, 1.088, 23.78], [0.382, 1.217, 19.775], [4.022, 6.672, 20.132], [9.722, 8.067, 23.684], [0.47, 6.478, 23.989], [9.454, 10.202, 20.443], [2.89, 4.839, 22.173], [7.826, 9.572, 16.786], [5.877, 1.778, 24.788], [5.319, 4.777, 19.869], [1.242, 6.58, 20.231], [8.747, 2.998, 24.489], [7.026, 6.366, 22.59], [0.266, 4.543, 19.93], [8.135, 0.908, 23.059], [6.655, 3.192, 20.326], [4.419, 4.975, 23.682], [7.687, 6.538, 18.473], [7.195, 1.338, 18.602], [1.604, 10.045, 20.347], [6.609, 8.438, 18.594], [3.576, 3.052, 23.851], [9.547, 2.78, 20.021], [5.488, 8.361, 21.9], [7.968, 7.09, 14.619], [5.648, 6.804, 23.964], [2.83, 1.183, 22.259], [1.783, 6.502, 22.419], [8.054, 3.271, 18.651], [1.557, 2.996, 20.403], [6.108, 4.331, 24.468], [3.993, 5.02, 18.208], [2.854, 3.263, 17.921], [6.76, 6.503, 20.374], [0.265, 8.561, 19.864], [6.937, 2.845, 23.549], [9.486, 3.27, 16.448], [1.716, 6.73, 14.808], [7.856, 6.885, 15.801], [1.58, 3.731, 14.2], [5.545, 0.177, 13.145], [1.765, 5.654, 15.469], [1.004, 0.415, 15.103], [3.663, 1.117, 14.765], [8.246, 3.636, 16.513], [1.983, 10.331, 15.781], [4.303, 2.81, 19.354], [10.233, 10.273, 18.205], [1.389, 8.166, 18.128], [10.246, 3.465, 15.471], [1.4, 1.389, 14.368], [10.077, 8.736, 16.523], [2.814, 10.047, 17.953], [4.348, 10.265, 19.606], [4.111, 8.096, 17.925], [9.09, 7.993, 18.964], [1.5, 4.774, 18.324], [10.335, 10.495, 15.149]]}, "structure_after_r2SCAN": {"cell_angstrom": [10.5, 10.5, 30.0], "elements": "Si Si O O Si O Si O Si Si O O O O O O Si O O Si O O Si O O O O O Si O O O O Si O O Si Si O O Si O Si Si O O Si Si O O O O O O Si O O O O O O O Si O O Si O Si Si O O Si O O O O O O Hf O Hf O O O Hf O O O O O O O Hf O O Hf O O O Hf O Hf Hf Hf Hf O Hf O Hf Hf O Hf O O O O O Hf O O Hf Hf O O Hf Hf O O O O O O O O O Hf Hf O O O Hf O Hf Hf C C C Gd O O C Gd O O O O O O O Gd Gd O O O O O", "tags": "0101000011100001110111100100111111100110000111000101011000111001111011102221111221112111112212221111212212212112212121122121211112111222112111121111111111111111111111", "positions_angstrom": [[4.026, 0.804, 6.181], [7.78, 3.854, 11.842], [7.85, 9.579, 5.335], [6.913, 7.162, 10.003], [6.425, 9.243, 6.093], [7.815, 1.216, 8.549], [9.622, 6.257, 6.01], [5.628, 2.714, 8.828], [3.144, 6.056, 9.752], [2.32, 1.966, 11.242], [1.185, 5.002, 12.249], [0.784, 2.546, 5.49], [5.471, 4.987, 5.541], [0.204, 5.222, 5.31], [9.85, 6.064, 7.629], [4.374, 6.819, 8.923], [6.901, 2.074, 9.573], [1.739, 9.823, 9.454], [6.724, 6.075, 7.602], [5.959, 6.35, 9.013], [10.339, 4.648, 9.866], [3.375, 4.423, 9.987], [0.205, 4.094, 11.375], [9.876, 7.841, 5.663], [8.093, 5.905, 5.501], [1.439, 8.345, 11.712], [2.8, 4.302, 5.429], [1.184, 4.244, 7.503], [7.291, 7.028, 11.579], [6.293, 1.086, 10.714], [1.702, 6.265, 9.046], [2.585, 1.763, 9.596], [7.02, 2.607, 12.72], [4.679, 3.972, 9.114], [5.81, 4.932, 9.757], [3.598, 0.368, 7.714], [8.024, 10.09, 8.458], [2.773, 7.694, 12.28], [7.278, 5.434, 12.023], [4.524, 2.376, 6.025], [1.084, 0.961, 5.793], [5.212, 10.276, 5.709], [9.383, 9.387, 5.905], [8.769, 9.45, 11.375], [9.329, 3.905, 12.226], [3.381, 2.572, 12.309], [1.238, 4.073, 5.891], [2.177, 0.593, 8.503], [4.113, 4.438, 7.682], [3.79, 8.891, 12.607], [6.049, 7.687, 5.694], [3.341, 6.635, 11.257], [2.629, 0.649, 5.313], [8.011, 10.49, 12.387], [6.776, 1.031, 12.252], [6.734, 9.429, 7.695], [9.28, 9.691, 7.51], [1.032, 0.646, 7.381], [7.73, 3.238, 10.329], [0.851, 2.63, 11.202], [8.084, 9.534, 9.928], [10.432, 10.447, 5.212], [4.257, 4.004, 6.124], [6.197, 7.994, 12.306], [8.688, 7.869, 11.756], [1.276, 9.797, 11.012], [2.111, 0.426, 11.812], [0.467, 5.274, 8.523], [5.308, 9.036, 13.139], [10.218, 10.083, 11.195], [5.337, 8.664, 14.671], [6.55, 6.152, 6.008], [5.765, 10.336, 23.59], [8.231, 8.917, 22.248], [3.215, 10.46, 23.704], [2.604, 6.844, 13.738], [2.031, 2.011, 18.016], [0.546, 1.77, 21.706], [2.83, 7.041, 18.136], [0.238, 10.488, 23.747], [10.067, 1.913, 23.394], [6.923, 10.674, 20.06], [0.468, 8.741, 21.657], [10.022, 3.358, 17.152], [9.834, 5.251, 23.261], [7.091, 7.377, 16.22], [3.314, 3.456, 15.744], [6.773, 5.364, 18.065], [1.451, 8.468, 14.831], [0.493, 5.375, 21.612], [3.326, 7.117, 23.631], [8.255, 5.065, 22.077], [5.827, 1.955, 19.65], [0.83, 3.576, 23.54], [8.7, 6.943, 23.722], [6.986, 10.521, 22.021], [9.277, 7.316, 16.445], [4.739, 0.502, 16.125], [5.629, 5.52, 21.618], [5.942, 9.421, 16.352], [5.794, 1.861, 21.785], [5.247, 8.901, 19.539], [4.47, 8.799, 23.142], [2.16, 3.572, 22.015], [8.302, 10.519, 18.483], [2.983, 8.826, 21.728], [1.871, 10.523, 22.097], [9.219, 5.675, 18.794], [4.522, 1.613, 23.394], [0.521, 1.723, 19.428], [4.181, 7.192, 19.705], [9.892, 8.592, 23.299], [0.64, 7.003, 23.603], [9.637, 10.746, 20.069], [3.06, 5.364, 21.787], [7.942, 10.106, 16.465], [6.047, 2.303, 24.402], [5.44, 5.31, 19.525], [1.395, 7.091, 19.834], [8.917, 3.523, 24.103], [7.196, 6.891, 22.204], [0.423, 5.058, 19.58], [8.306, 1.433, 22.673], [6.823, 3.714, 19.972], [4.589, 5.5, 23.296], [7.892, 7.076, 18.188], [7.356, 1.899, 18.222], [1.749, 10.56, 19.983], [6.745, 8.935, 18.254], [3.746, 3.577, 23.465], [9.712, 3.298, 19.628], [5.626, 8.938, 21.513], [8.444, 8.003, 14.468], [5.818, 7.329, 23.578], [3.0, 1.708, 21.873], [1.953, 7.027, 22.033], [8.182, 3.826, 18.335], [1.734, 3.529, 20.022], [6.278, 4.856, 24.082], [4.116, 5.488, 17.915], [2.997, 3.754, 17.72], [6.928, 7.075, 20.062], [0.44, 9.058, 19.512], [7.107, 3.37, 23.163], [9.608, 4.113, 16.181], [2.143, 7.426, 14.909], [8.27, 7.534, 15.605], [1.778, 4.565, 14.279], [5.575, 0.223, 13.074], [2.434, 6.685, 15.92], [0.99, 1.231, 14.734], [3.73, 1.692, 14.386], [8.368, 4.451, 16.238], [1.941, 11.055, 15.388], [4.466, 3.322, 19.092], [10.315, 10.9, 17.801], [1.528, 8.746, 17.796], [10.406, 4.537, 15.306], [1.393, 2.32, 14.174], [10.203, 9.487, 16.07], [2.968, 10.58, 17.546], [4.547, 10.79, 19.186], [4.28, 8.608, 17.544], [9.216, 8.574, 18.71], [1.621, 5.249, 17.973], [10.33, 11.263, 14.647]]}, "run_times": ["melt and quench of 2 cells with the learned potential PET-MAD, 64 runs (166 atoms): 3,452 to 7,091 s each on 4 vCPUs (AMD EPYC).", "r²SCAN relaxation in VASP, 126 runs (166 atoms): 1,033 to 8,499 s each on 16 vCPUs (AMD EPYC, Intel Xeon).", "HSE06 single point in VASP, 4 runs (166 atoms): 1,476 to 3,916 s each on 16 vCPUs (AMD EPYC)."]}